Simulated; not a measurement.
{"formula": "Ca2Mg3Ga2", "space_group": "C2/m", "property": "electric field gradients and quadrupole couplings", "method": {"name": "r²SCAN", "program": "dft", "known_error": "In our tests on 74 crystals, 83 quadrupole couplings of various elements lay typically 10% from the measured ones, and within 25% four times in five, though small ones can be far off."}, "notes": ["The gradients are for atoms at rest. Vzz is the tensor's principal value of largest size. A coupling is the size of eQVzz/h, for the isotope's tabulated quadrupole moment Q (Stone, IAEA, INDC(NDS)-0833, 2021). A site's number counts its element's sites in the structure's order."], "caution": "Some of these results are doubtful; see the notes after them.", "structure": {"cell": {"a": 10.921, "b": 4.483, "c": 7.693, "beta": 114.54}, "sites": [["Ca", "4i", 0.3558, 0, 0.2175], ["Mg", "2a", 0, 0, 0], ["Mg", "4i", 0.1282, 0, 0.4322], ["Ga", "4i", 0.3523, 0, 0.7948]], "relaxed_in": "r²SCAN", "starting_structure": "a calculated one from the Alexandria database"}, "values": {"sites": {"Ca": {"Vzz_1e21_V_per_m2": 1.21, "asymmetry": 0.95, "isotope": "43Ca", "quadrupole_coupling_size_MHz": 1.19, "highest_NQR_line_MHz": 0.23}, "Mg1": {"Vzz_1e21_V_per_m2": 1.62, "asymmetry": 0.15, "isotope": "25Mg", "quadrupole_coupling_size_MHz": 7.79, "highest_NQR_line_MHz": 2.33}, "Mg2": {"Vzz_1e21_V_per_m2": 0.51, "asymmetry": 0.89, "isotope": "25Mg", "quadrupole_coupling_size_MHz": 2.44, "highest_NQR_line_MHz": 0.656}, "Ga": {"Vzz_1e21_V_per_m2": 4.04, "asymmetry": 0.66, "Vzz_axis": "towards a neighbouring Mg", "isotope": "69Ga", "quadrupole_coupling_size_MHz": 16.7, "highest_NQR_line_MHz": 8.94}}}, "ground_state": {"method": "r²SCAN", "program": "dft", "energy_above_hull_meV_per_atom": 37, "magnetic_order": "none"}, "notes_on_the_results": {"notes": ["By Löwdin's projections, Ga's p orbital along the axis of Vzz holds 0.98 electrons, and the two across it 1.17 each on average. These counts move charge from anions to cations, so they compare only between sites with like neighbours, and to about 0.03 electron. In our tests an imbalance of under 0.2 electron followed the gradient poorly.", "At Ca, Mg1 and Mg2, a coarser mesh of k-points may change the gradient by up to a quarter, or by 0.04 × 10²¹ V/m² where it is small.", "Where the asymmetry is near 1, Vzz's sign and axis say little."]}, "run_times": {"this_property": ["r²SCAN single point with electric field gradients, 2 runs (7 atoms): 12 s (1,152 k-points) and 21 s (2,673 k-points) on 16 vCPUs (AMD EPYC).", "r²SCAN single point (7 atoms, 525 k-points): 9 s on 16 vCPUs (AMD EPYC).", "Together these used 11 vCPU-minutes."]}}